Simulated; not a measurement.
{"formula": "Sc3Rh2Al9", "space_group": "Immm", "property": "electric field gradients and quadrupole couplings", "method": {"name": "r²SCAN", "program": "dft", "known_error": "In our tests on 74 crystals, 83 quadrupole couplings of various elements lay typically 10% from the measured ones, and within 25% four times in five, though small ones can be far off."}, "notes": ["The gradients are for atoms at rest. Vzz is the tensor's principal value of largest size. A coupling is the size of eQVzz/h, for the isotope's tabulated quadrupole moment Q (Stone, IAEA, INDC(NDS)-0833, 2021). A site's number counts its element's sites in the structure's order."], "caution": "Some of these results are doubtful; see the notes after them.", "values": {"sites": {"Sc1": {"Vzz_1e21_V_per_m2": -3.3, "asymmetry": 0.59, "isotope": "45Sc", "quadrupole_coupling_size_MHz": 17.5, "highest_NQR_line_MHz": 3.62}, "Sc2": {"Vzz_1e21_V_per_m2": -2.34, "asymmetry": 0.22, "isotope": "45Sc", "quadrupole_coupling_size_MHz": 12.5, "highest_NQR_line_MHz": 2.66}, "Rh": {"Vzz_1e21_V_per_m2": -5.73, "asymmetry": 0.65}, "Al1": {"Vzz_1e21_V_per_m2": 2.13, "asymmetry": 0.73, "Vzz_axis": "along c", "isotope": "27Al", "quadrupole_coupling_size_MHz": 7.55, "highest_NQR_line_MHz": 2.09}, "Al2": {"Vzz_1e21_V_per_m2": 1.16, "asymmetry": 0.83, "Vzz_axis": "at 85° to its shortest bond (to Al)", "isotope": "27Al", "quadrupole_coupling_size_MHz": 4.11, "highest_NQR_line_MHz": 1.12}, "Al3": {"Vzz_1e21_V_per_m2": 1.52, "asymmetry": 0.59, "Vzz_axis": "at 85° to its shortest bond (to Rh)", "isotope": "27Al", "quadrupole_coupling_size_MHz": 5.38, "highest_NQR_line_MHz": 1.52}}}, "structure": {"cell": {"a": 4.191, "b": 9.518, "c": 11.822}, "sites": [["Sc", "2a", 0, 0, 0], ["Sc", "4i", 0, 0, 0.2911], ["Rh", "4h", 0, 0.1678, 0.5], ["Al", "2d", 0.5, 0, 0.5], ["Al", "8l", 0, 0.2866, 0.1358], ["Al", "8l", 0, 0.3651, 0.357]], "relaxed_in": "r²SCAN", "starting_structure": "a calculated one from the Alexandria database"}, "ground_state": {"method": "r²SCAN", "program": "dft", "energy_above_hull_meV_per_atom": 84, "magnetic_order": "none"}, "notes_on_the_results": {"notes": ["By Löwdin's projections, Al1's p orbital along the axis of Vzz holds 0.74 electrons, and the two across it 0.81 each on average; Al2's p orbital along the axis of Vzz holds 0.72 electrons, and the two across it 0.81 each on average; Al3's p orbital along the axis of Vzz holds 0.76 electrons, and the two across it 0.83 each on average. These counts move charge from anions to cations, so they compare only between sites with like neighbours, and to about 0.03 electron. In our tests an imbalance of under 0.2 electron followed the gradient poorly.", "At Sc1, Sc2 and Rh, a coarser mesh of k-points may change the gradient by up to a quarter, or by 0.04 × 10²¹ V/m² where it is small.", "Where the asymmetry is near 1, Vzz's sign and axis say little."]}, "run_times": {"this_property": ["r²SCAN single point with electric field gradients, 2 runs (14 atoms): 10 s (432 k-points) and 12 s (864 k-points) on 16 vCPUs.", "r²SCAN single point (14 atoms, 432 k-points): 12 s on 16 vCPUs (AMD EPYC).", "Together these used 9.1 vCPU-minutes."]}}